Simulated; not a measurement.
{"formula": "TaNiTe2", "space_group": "P3m1", "property": "magnetic ground state among collinear orders", "method": {"name": "r²SCAN+rVV10", "program": "dft", "known_error": "On metals with no moment on V to Ni or in an f shell in our tests, it told rightly whether a magnet has a net moment or is an antiferromagnet in 4 of 7, gave moments to 7 of 18 that have no magnetic order, and made weak magnets' moments several times too large. Its competing phases and elements may have used any of our builds. Put on one zero, their energies agreed within 0.13 meV per atom in nine of ten, but about one magnetic run in fifty ended in another state."}, "notes": ["The moments are spins alone, and a site's is that within a sphere whose radius is about 0.4 of its atom's shortest bond.", "The values with spin–orbit coupling rest on a further run, with no atom moved and the spins started along c. All the others leave it out."], "caution": "Some of these results are doubtful; see the notes after them.", "structure": {"cell": {"a": 3.975, "c": 6.99}, "sites": [["Ni", "1a", 0, 0, 0], ["Ta", "1b", "1/3", "2/3", 0.1363], ["Te", "1a", 0, 0, 0.3787], ["Te", "1c", "2/3", "1/3", 0.8451]], "relaxed_in": "r²SCAN+rVV10", "starting_structure": "a calculated one from the Alexandria database"}, "values": {"magnetic_order": "ferromagnetic", "kind_of_order_is_decided_in_this_method": false, "net_moment_μB_per_formula_unit": 0.63, "magnetisation_T": 0.076, "site_moments_μB": {"Ni": 0.09, "Ta": 0.27}, "spin_polarisation_at_fermi_level_percent": -13, "with_spin_orbit": {"sizes_of_spin_moments_μB": {"Ta": 0.26}, "net_spin_moment_μB_per_formula_unit": 0.59}, "without_it_on_the_same_k_points": {"sizes_of_spin_moments_μB": {"Ta": 0.28}, "net_spin_moment_μB_per_formula_unit": 0.63}, "list_of_orders": [{"order": "parallel spins", "energy_meV_per_magnetic_atom": 0}, {"order": "spins opposed in all of the Ta–Ta pairs at 6.99 Å", "energy_meV_per_magnetic_atom": 3.8}, {"order": "no moments", "energy_meV_per_magnetic_atom": 12.4}]}, "ground_state": {"method": "r²SCAN+rVV10", "program": "dft", "energy_above_hull_meV_per_atom": 51}, "notes_on_the_results": {"notes": ["By their coarse meshes of k-points, the list's energies can be several meV off.", "The polarisation is averaged over about 0.1 eV, and is negative since it favours the minority spin.", "The crystal lies 51 meV per atom above another structure of this formula, one from the Materials Project in space group Pmna.", "The magnetic order is undecided, since the lowest states are too close to rank with confidence. One of them has opposed spins and no net moment, and the values are for another. DFT often gives a metal weak moments that the real one lacks, so this one's may not be real.", "This is the lowest state found from six collinear starts. The list's distances and energies, per Ta, are from rougher runs with fewer k-points, on the structure relaxed from parallel spins. With the two compared states relaxed and with the full k-points, the best other state lies 4.0 meV per Ta higher.", "It isn't a half-metal: the minority spin has a gap of 0.16 eV, but the Fermi level lies 0.20 eV above it."]}}